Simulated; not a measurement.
{"formula": "La12MgCu5", "space_group": "Immm", "property": "relaxed structure and formation energy", "method": {"name": "r²SCAN", "program": "dft", "known_error": "On alloys and other crystals with few anions or none in our tests, it missed measured formation enthalpies by 0.05 eV per atom and volumes by 1.5% on average. Its competing phases and elements may have used any of our builds. Put on one zero, their energies agreed within 0.13 meV per atom in nine of ten, but about one magnetic run in fifty ended in another state."}, "notes": ["The hull is built from a list of measured and predicted phases of these elements, in the same method. Most of those were relaxed by a learned potential and then loosely by DFT, which in a few left the potential's cell as it was.", "In our tests the cohesive energies of 22 transition metals missed by 0.4 eV per atom on average, and a compound carries its elements' errors in proportion.", "The states at the Fermi level are averaged over about 0.1 eV.", "A label such as La1 counts that element's sites, in the structure's order.", "The formation energy is relative to double hcp La, hcp Mg and fcc Cu.", "Our list of phases has no other structure of this formula, so none was compared."], "values": {"formation_energy_eV_per_atom": -0.075, "energy_above_hull_meV_per_atom": 37, "cohesive_energy_eV_per_atom": 3.87, "band_gap_eV": 0.0, "states_at_fermi_level_per_eV_per_atom": 1.25, "unenhanced_sommerfeld_coefficient_mJ_per_K2_per_mol_of_atoms": 2.94, "density_g_per_cm3": 6.09, "volume_Å3_per_atom": 30.42, "magnetic_order": "none", "dimensions_of_bonding": 3, "is_polar": false, "nearest_neighbours_Å": {"Cu–Cu": 2.55, "La–Cu": 2.92, "La–Mg": 3.58}, "neighbours": {"La1": "3 Cu (1 at 2.98, 1 at 3.07 and 1 at 3.70 Å, the nearest two 76° apart), 1 Mg at 3.66 Å and 9 La at 3.67 to 3.98 Å", "La2": "3 Cu (1 at 2.92 and 2 at 3.03 Å), 1 Mg at 3.58 Å and 10 La at 3.68 to 3.99 Å", "La3": "4 Cu (2 at 3.03, 1 at 3.33 and 1 at 3.37 Å), 10 La at 3.64 to 4.11 Å and 1 Mg at 3.91 Å", "Mg": "12 La (4 at 3.58, 4 at 3.66 and 4 at 3.91 Å) [icosahedron]", "Cu1": "8 La (4 at 3.07 and 4 at 3.33 Å)", "Cu2": "1 Cu at 2.85 Å and 8 La (2 at 2.98, 4 at 3.03 and 2 at 3.37 Å)", "Cu3": "1 Cu at 2.55 Å and 8 La (2 at 2.92, 4 at 3.03 and 2 at 3.70 Å)"}, "lowest_mixture_of_other_formulas": [{"formula": "La2Cu", "space_group": "Pnma", "share_of_atoms": 0.5, "formation_energy_eV_per_atom": -0.115, "structure_is_by_analogy": true}, {"formula": "La4Mg", "space_group": "I4/mmm", "share_of_atoms": 0.278, "formation_energy_eV_per_atom": -0.065, "structure_is_from": "the Materials Project"}, {"formula": "LaCu", "space_group": "Pnma", "share_of_atoms": 0.222, "formation_energy_eV_per_atom": -0.162, "structure_is_from": "the Materials Project"}], "energy_above_that_mixture_meV_per_atom": 37}, "structure": {"cell": {"a": 9.681, "b": 10.295, "c": 10.989}, "sites": [["La", "8l", 0, 0.1877, 0.2829], ["La", "8m", 0.3102, 0, 0.177], ["La", "8n", 0.2122, 0.3233, 0], ["Mg", "2a", 0, 0, 0], ["Cu", "2c", 0.5, 0.5, 0], ["Cu", "4h", 0, 0.3615, 0.5], ["Cu", "4j", 0.5, 0, 0.3838]], "relaxed_in": "r²SCAN", "before_relaxation": {"source": "a calculated one from the Alexandria database", "space_group": "Immm", "cell": {"a": 9.893, "b": 10.165, "c": 10.76}, "sites": [["La", "8l", 0, 0.188, 0.2679], ["La", "8m", 0.3053, 0, 0.1775], ["La", "8n", 0.2242, 0.3248, 0], ["Mg", "2a", 0, 0, 0], ["Cu", "2c", 0.5, 0.5, 0], ["Cu", "4h", 0, 0.3591, 0.5], ["Cu", "4j", 0.5, 0, 0.3824]]}}, "notes_on_the_results": {"notes": ["DFT reaches this structure both by itself and after a learned potential has taken the relaxation's first steps. No distortion of lower symmetry was looked for, except any that an order of spins or orbitals brings, so the crystal may be unstable against one.", "No lower state came from starting with parallel or opposed spins. The relaxation ended with a net 0.51 μB in its cell of 18 atoms, which counts as only a trace, so the final run had no spin."]}, "run_times": {"relaxation_and_ground_state": ["The learned potential PET-MAD, first guess at the structure, which DFT may not use (18 atoms): 12 s on 4 vCPUs (AMD EPYC).", "r²SCAN single point, 3 runs (18 atoms): from 21 s (72 k-points, light settings) to 2.7 min (3×3×3 k-mesh, spin-polarised) on 4 vCPUs, summing to 5.2 min.", "r²SCAN single point, 9 runs (18 atoms): from 16 s to 67 s (both of those: 72 k-points, spin-polarised, light settings) on 16 vCPUs, summing to 5.5 min.", "r²SCAN relaxation, 3 runs (18 atoms, spin-polarised): from 64 s (3×3×3 k-mesh, 6 steps) to 3.5 min (72 k-points, 7 steps) on 16 vCPUs, summing to 5.8 min.", "r²SCAN single point with band energies (18 atoms, 96 k-points, bands at 90 k-points): 22 s on 16 vCPUs (AMD EPYC).", "Together these used 3.5 vCPU-hours."]}}